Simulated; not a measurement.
{"formula": "Ca2BiO2(AsO4)", "space_group": "Cmc2_1", "property": "second-order optical susceptibility", "method": {"name": "r²SCAN perturbation theory to third order, for the electrons at low frequency with the ions held", "program": "The DFT code, with our own scripts for the figures over directions", "known_error": "In our tests on 17 crystals with gaps over 1.5 eV in r²SCAN, a main entry was typically 15% from the one measured with infrared light and at worst 3 times it, in NaNO₂, and small entries were far rougher."}, "notes": ["The response has local fields but no excitons, and keeps r²SCAN's own gap, which is about 3.9 eV on its k-mesh, though a mesh can miss the band edges.", "d is half of χ⁽²⁾, in Voigt's notation with x, y and z along a, b and c. Symmetry, and Kleinman's at low frequency, gives the entries that aren't listed, and all change sign in the inverted crystal.", "A powder's d is Kurtz and Perry's root mean square over orientations, which ignores phase matching. The largest d is a size, without its sign.", "Miller's ratio is the powder's d over the cube of the mean linear susceptibility.", "Where a cation has a lone pair, as Pb, Bi and Sn can, r²SCAN can greatly overstate the polar distortion, as it did in PbTiO₃ and Sn₂P₂S₆.", "The tests that give the known error had no compound of Bi.", "The values leave out spin–orbit coupling.", "The remaining notes are on the crystal's structure and ground state.", "With spin–orbit coupling a gap in r²SCAN is usually too narrow, so it needn't be nearer the real one than the gap without."], "structure": {"cell": {"a": 8.872, "b": 11.927, "c": 5.553}, "sites": [["Ca", "8b", 0.1973, 0.1061, 0], ["Bi", "4a", 0, 0.4099, 0.0096], ["As", "4a", 0, 0.1821, 0.4561], ["O", "4a", 0, 0.0522, 0.3276], ["O", "4a", 0, 0.1823, 0.7599], ["O", "8b", 0.1523, 0.4977, 0.7498], ["O", "8b", 0.1566, 0.2447, 0.344]], "relaxed_in": "r²SCAN", "starting_structure": "a measured one from the Crystallography Open Database"}, "values": {"powder_d_pm_per_V": 0.56, "largest_d_with_pump_and_harmonic_polarised_alike_pm_per_V": 0.84, "light_polarised_for_that_d": "along c", "d_pm_per_V": {"d33": 0.84, "d31": -0.72, "d32": -0.34}, "refractive_indices_for_light_polarised": {"along a": 1.834, "along b": 1.841, "along c": 1.965}, "miller_ratio_pm_per_V": 0.034}, "ground_state": {"method": "r²SCAN", "program": "dft", "energy_above_hull_meV_per_atom": 0, "magnetic_order": "none"}, "notes_on_the_results": {"notes": ["The remaining notes are on the crystal's structure and ground state.", "Without spin–orbit coupling, a wide gap in r²SCAN of an oxide of Bi is typically within about 10% of the measured edge of absorption."]}, "run_times": {"this_property": ["r²SCAN DFPT Raman tensors and χ⁽²⁾ with their ground state (20 atoms, 3×3×3 k-mesh, 36-point k-mesh for the density and further k-points of its own for the field's response): 2.3 min on 16 vCPUs (AMD EPYC)."]}}